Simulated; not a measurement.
{"formula": "Ti7Ga2", "space_group": "P-3m1", "property": "plasma frequency and Fermi velocity", "method": {"name": "r²SCAN", "program": "The DFT code and BoltzTraP2 26.3.1", "known_error": "In our tests on 28 metals, its plasma frequencies missed the measured ones by 13% in the median and were mostly too high, most of all in the magnets Fe and FeSn, at 1.7 and 2.6 times the measured."}, "notes": ["BoltzTraP2 interpolated the bands from 429 irreducible k-points. The sums over the Fermi surface are at 300 K, without spin–orbit coupling. The plasma frequency is Drude's, unscreened. All electrons are taken to have one mean free path λ, which isn't calculated. Correlations that make electrons heavier are left out.", "These are the figures of the magnetic order that is given, and can change much with that order."], "caution": "The crystal's structure or ground state is in some doubt; see the notes after the results.", "structure": {"cell": {"a": 4.51, "c": 8.432}, "sites": [["Ti", "1a", 0, 0, 0], ["Ti", "2c", 0, 0, 0.3336], ["Ti", "2d", "1/3", "2/3", 0.182], ["Ti", "2d", "1/3", "2/3", 0.5273], ["Ga", "2d", "1/3", "2/3", 0.8519]], "relaxed_in": "r²SCAN", "starting_structure": "a calculated one from the Alexandria database"}, "values": {"plasma_frequency_eV": 2.15, "rms_fermi_velocity_1e5_m_per_s": 1.75, "resistivity_times_mean_free_path_1e-16_ohm_m2": 19.7, "lowest_plasma_frequency_eV": 1.97, "highest_plasma_frequency_eV": 2.24, "resistivity_times_mean_free_path_along_best_axis_1e-16_ohm_m2": 18.0, "resistivity_times_mean_free_path_along_worst_axis_1e-16_ohm_m2": 24.4, "spin_polarisation_of_current_percent": -37}, "ground_state": {"method": "r²SCAN", "program": "dft", "energy_above_hull_meV_per_atom": 46, "magnetic_order": "ferrimagnetic", "kind_of_order_is_decided_in_this_method": false}, "notes_on_the_results": {"notes": ["The plasma frequency is 2.24 eV in the ab plane and 1.97 along c, with a root mean square of 2.15.", "The resistivity times λ is 18.0 × 10⁻¹⁶ Ω m² in the ab plane and 24.4 along c, with a harmonic mean of 19.7.", "The mean plasma frequency is 1.21 eV for the majority spin and 1.78 eV for the minority spin, which add in squares. In these sums the two spins have 0.40 and 0.56 states per eV and atom, with root-mean-square velocities of 1.52 and 1.89 × 10⁵ m/s. With one relaxation time, the current's spin polarisation is 37%, in favour of the minority spin.", "The remaining notes are on the crystal's structure and ground state.", "The magnetic order is undecided, since the lowest states are too close to rank with confidence. DFT often gives a metal weak moments that the real one lacks, so this one's may not be real."]}, "run_times": {"this_property": ["r²SCAN single point with band energies, 5 runs (9 atoms, 726 k-points, spin-polarised): from 16 s (bands at 69 k-points) to 29 s (bands at 429 k-points) on 16 vCPUs (AMD EPYC), summing to 2.0 min.", "BoltzTraP2, band interpolation and Boltzmann transport, 3 runs (9 atoms, 17 bands): from 8 s (192 irreducible k-points) to 10 s (69 irreducible k-points) on 4 vCPUs (Intel Xeon), summing to 26 s.", "Together these used 33 vCPU-minutes."]}}